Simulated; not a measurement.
{"formula": "BaSi6ON8", "space_group": "Imm2", "property": "band gap under pressure", "method": {"name": "r²SCAN, from cells of slightly less and more volume with the shape and atoms relaxed, at 0 K", "program": "dft", "known_error": "In our tests of r²SCAN on nine mostly stiff crystals without moments, the gap's dE/d ln V was on average 1.0 eV from the measured one and its dE/dP 7 meV per GPa, though a soft crystal's error per GPa can be many times that."}, "notes": ["The remaining notes are on the crystal's structure and ground state.", "The gap in r²SCAN is typically 20 to 30% too narrow, by our tests."], "caution": "Some of these results are doubtful; see the notes after them.", "structure": {"cell": {"a": 8.121, "b": 9.716, "c": 4.841}, "sites": [["Ba", "2a", 0, 0, 0], ["Si", "4d", 0, 0.3389, 0.4616], ["Si", "8e", 0.1959, 0.3406, 0.9653], ["O", "2b", 0, 0.5, 0.3791], ["N", "4c", 0.2281, 0, 0.4358], ["N", "4d", 0, 0.3121, 0.8112], ["N", "8e", 0.1747, 0.2776, 0.3038]], "relaxed_in": "r²SCAN", "starting_structure": "a calculated one from the Materials Project"}, "values": {"gap_slope_with_pressure_meV_per_GPa": null, "gap_slope_with_log_volume_eV": null, "least_direct_gap_slope_with_log_volume_eV": -1.22, "hydrostatic_bulk_modulus_GPa": 178}, "ground_state": {"method": "r²SCAN", "program": "dft", "energy_above_hull_meV_per_atom": 0, "band_gap_eV": 4.79, "magnetic_order": "none"}, "notes_on_the_results": {"notes": ["With 2% less and more volume (steps of 0.02 in ln V), and the shape and atoms relaxed, the pressure changes by +3.67 and −3.44 GPa, which is a bulk modulus of 178 GPa. Each 1% of volume changes a by 0.42%, b by 0.23% and c by 0.35%.", "The r²SCAN gap changes by +33 meV when squeezed and by −23 meV when stretched. Those make no single slope. The squeezed side alone gives a dE/d ln V of −1.65 eV and the stretched side −1.13, and neither counts as a result.", "The least direct gap changes by +28 meV when squeezed and by −21 meV when stretched, so its dE/d ln V is −1.22 eV and its dE/dP is 6.8 meV per GPa."]}, "run_times": {"this_property": ["r²SCAN relaxation in a fixed cell, 6 runs (16 atoms, 256 k-points): from 23 s (5 steps) to 80 s (8 steps) on 16 vCPUs, summing to 5.2 min.", "r²SCAN single point with band energies, 3 runs (16 atoms, 45 k-points, bands at 35 k-points): 11 to 38 s each on 4 vCPUs, summing to 65 s.", "Together these used 87 vCPU-minutes."]}}